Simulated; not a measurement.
{"material": "amorphous SiO₂/largely crystalline HfO₂ with an oxide layer of 75% W and 25% Ce", "family": "dipole layers between amorphous silica and largely crystalline hafnia", "design": {"dopant": "W", "codopant": "Ce", "share": 25}, "added_cations_1e14_per_cm2": {"Ce": 1.81, "W": 5.44}, "method": "Learned potentials made this structure. NEP89 quenched the two films, and PET-MAD relaxed them, and then, with every mass set to 25 u, melted the middle of the stack at 5000 K, held it at 3200 K for 4.5 ps, cooled it to 1400 K in 9 ps and then to 100 K, and relaxed it. r²SCAN at 500 eV (PAW, Γ point, dipole correction) then relaxed it for up to 12 steps, towards 0.12 eV/Å. Atoms tagged 0 stayed where the potentials put them, and those tagged 2 moved as one body. The undoped stacks' and crystalline oxides' values were calculated beforehand in the DFT code, with the same PAW files. A threshold shift is the vacuum step of a blank, which is the same stack with a layer of HfO₂, less this stack's.", "check_against_measurements": "This method missed its check: for six elements, differences between mean shifts were 0.32 V off, where 0.25 was allowed and predicting no change gives 0.44. That supports a large change's direction, and not its size. The other quantities are unchecked. No measured shift was compared for Ce. No measured shift was compared for W.", "limits": "There is no silicon channel, gate metal or fixed charge, and the layer was put at the interface by hand. The potentials have no explicit long-range electrostatics. PET-MAD's energies favour large dipoles more than r²SCAN's do, so it probably exaggerates differences between layers. The slab's free faces can set its gap. The melt's height is fixed by an assumed volume for each oxide, which the added thickness mostly repeats.", "note": "This is one small glass. Its step scatters from glass to glass by 0.6 to 1.2 V, depending on the layer, so only the mean of many is a prediction. A state's shares are as the DFT code divides it among the atoms, and another division would give other shares.", "zero_of_the_shifts": "The blank only adds HfO₂ to HfO₂, which should shift nothing, yet its vacuum step lies 0.26 ± 0.05 V from that of the stack with no layer, for an unknown cause. So the zero of these shifts is unsure by about that much, and those from the blank were mostly more negative than the measured ones.", "threshold_shift_of_all_cells_V": {"mean": -0.38, "standard_error": 0.066, "cells": 123, "mean_from_the_stack_with_no_layer": -0.108}, "r2SCAN": {"vacuum_step_hafnia_less_silica_eV": -0.555, "slab_gap_eV": 1.15, "highest_filled_state_shares": {"O": 0.95, "Si": 0.0, "Hf": 0.05, "W": 0.0, "Ce": 0.0}, "lowest_empty_state_shares": {"O": 0.04, "Si": 0.0, "Hf": 0.0, "W": 0.01, "Ce": 0.96}, "threshold_shift_V": -0.242, "largest_force_left_eV_per_angstrom": 0.1, "dopants": {"Ce": {"effective_coordination_number": 4.11, "oxygen_bond_angstrom": 2.184, "share_of_its_oxygens_on_Si": 0.09, "share_of_its_oxygens_on_Hf": 0.55}, "W": {"effective_coordination_number": 4.73, "oxygen_bond_angstrom": 1.853, "share_of_its_oxygens_on_Si": 0.07, "share_of_its_oxygens_on_Hf": 0.72}}, "Si_O_Si_bridges": 45, "oxygens_on_one_Si": 6, "O_O_bonds": 0}, "structure_from_the_learned_potentials": {"cell_angstrom": [10.5, 10.5, 30.0], "elements": "O Si O O Si O O O Si O O O Si Si O O Si O O Si Si Si O O O O O O O Si Si O O Si O Si Si O Si O O O O O O O Si O O Si O Si O Si O Si O O O Si O O O Si O O Si Si O O O O O O Hf O O Hf O Hf O Hf O O Hf O O O O O O Hf O O Hf Hf O O Hf O Hf O O O O O O Hf Hf Hf O Hf O Hf Hf O Hf O O O O Hf O O O Hf Hf O O Hf O O O Hf O O Hf O O O Hf O O O W O O O O O O O O O O O O W W O O Ce W O O Ce O W O O O O O W", "tags": "111010011110011110000000011011011100110100001000111110100110100100001011222122221211212122112121111122112111112221121122112212211222121112221221111111111111111111111111111111", "positions_angstrom": [[0.252, 8.703, 12.468], [9.447, 9.437, 11.929], [5.947, 6.152, 8.904], [5.727, 4.44, 7.101], [4.014, 7.93, 11.432], [9.86, 3.636, 5.701], [4.069, 10.345, 7.439], [7.511, 7.76, 10.122], [9.731, 0.542, 14.309], [7.016, 3.964, 9.541], [5.529, 7.848, 12.05], [3.89, 1.062, 5.097], [5.192, 7.603, 5.885], [6.144, 1.033, 10.649], [0.876, 4.388, 9.142], [3.244, 5.699, 8.849], [1.617, 5.797, 8.946], [2.062, 2.992, 5.45], [9.553, 6.292, 5.859], [6.739, 4.906, 8.258], [4.602, 10.347, 5.894], [10.162, 10.208, 6.327], [0.714, 2.523, 7.637], [4.682, 3.587, 5.013], [3.867, 2.398, 7.356], [8.083, 8.659, 12.464], [2.342, 1.221, 12.144], [0.279, 1.008, 5.529], [8.83, 2.163, 8.851], [8.494, 8.644, 9.169], [3.622, 2.554, 5.736], [1.244, 6.593, 10.33], [4.83, 1.225, 11.594], [6.859, 8.512, 11.41], [6.201, 0.14, 6.062], [4.479, 6.776, 8.729], [1.682, 5.921, 11.771], [0.592, 1.959, 10.084], [4.22, 1.172, 8.381], [3.176, 0.848, 9.616], [7.399, 4.626, 5.125], [4.439, 8.884, 5.187], [8.222, 4.952, 7.572], [5.248, 6.187, 5.09], [5.66, 1.347, 9.109], [1.017, 6.368, 7.566], [5.783, 4.693, 5.508], [9.318, 7.638, 8.194], [3.368, 2.571, 14.574], [0.515, 3.568, 10.485], [3.392, 9.429, 11.633], [3.444, 0.485, 11.174], [9.429, 0.378, 12.718], [8.778, 4.847, 6.025], [6.501, 9.984, 10.838], [7.301, 9.563, 6.564], [8.658, 9.953, 5.786], [1.558, 4.248, 11.559], [3.148, 6.677, 12.008], [10.303, 7.266, 6.95], [7.382, 1.968, 11.056], [10.142, 0.188, 7.881], [4.367, 7.405, 7.255], [8.188, 3.001, 10.09], [7.586, 9.566, 8.167], [0.325, 8.695, 6.296], [10.347, 1.604, 8.648], [0.586, 2.57, 6.022], [9.419, 3.757, 10.864], [6.732, 8.081, 6.162], [9.363, 9.52, 10.282], [4.212, 7.903, 9.827], [8.725, 9.453, 22.973], [5.225, 6.73, 23.172], [1.726, 8.205, 24.558], [7.34, 5.801, 21.3], [3.467, 1.809, 24.982], [10.472, 0.368, 23.452], [5.218, 4.201, 22.975], [10.472, 5.617, 23.459], [2.202, 7.669, 20.182], [5.228, 8.204, 24.562], [10.382, 8.188, 21.11], [5.456, 7.757, 20.361], [6.973, 0.366, 23.459], [0.68, 5.032, 16.689], [6.971, 1.806, 24.987], [10.454, 2.786, 20.888], [10.475, 9.5, 24.925], [1.723, 6.73, 23.17], [9.478, 7.055, 15.406], [1.676, 9.65, 20.705], [1.722, 1.481, 23.166], [8.57, 1.291, 15.092], [8.719, 2.953, 24.563], [3.325, 1.344, 18.676], [3.43, 2.666, 21.654], [7.022, 3.212, 20.84], [10.244, 9.432, 17.235], [3.415, 5.319, 21.155], [1.72, 2.952, 24.559], [6.978, 9.5, 24.935], [6.09, 2.742, 15.06], [10.035, 1.071, 17.533], [3.475, 7.06, 24.982], [3.421, 10.361, 21.436], [5.58, 5.346, 19.41], [5.012, 3.388, 20.701], [9.188, 6.015, 16.992], [3.901, 6.608, 19.606], [10.472, 1.806, 24.983], [3.473, 5.617, 23.457], [8.724, 6.731, 23.171], [0.408, 7.691, 14.195], [1.919, 3.654, 20.959], [8.722, 1.483, 23.17], [0.408, 6.737, 19.92], [3.388, 9.846, 19.062], [3.477, 9.503, 24.933], [10.476, 7.058, 24.986], [3.442, 3.494, 19.227], [8.828, 9.565, 20.914], [5.23, 9.451, 22.977], [5.223, 1.479, 23.173], [8.206, 9.281, 17.024], [8.726, 8.204, 24.56], [6.972, 5.616, 23.46], [10.437, 5.376, 21.341], [8.672, 5.55, 19.242], [3.472, 0.367, 23.456], [6.963, 4.249, 24.936], [1.729, 9.452, 22.972], [10.328, 7.432, 18.073], [5.219, 2.954, 24.561], [6.953, 10.343, 21.388], [10.484, 0.279, 21.368], [5.187, 9.937, 20.551], [8.714, 4.203, 22.978], [6.977, 7.056, 24.987], [1.72, 4.201, 22.976], [8.79, 4.027, 20.761], [10.465, 4.248, 24.932], [3.468, 4.252, 24.933], [4.966, 1.455, 19.869], [2.101, 4.466, 17.572], [7.331, 6.868, 17.635], [2.954, 10.307, 14.556], [9.236, 3.0, 18.839], [2.118, 7.618, 15.148], [1.601, 1.318, 19.753], [3.743, 4.347, 16.437], [5.611, 9.152, 15.891], [8.507, 4.272, 16.348], [5.962, 3.032, 17.627], [4.161, 1.236, 16.785], [8.539, 0.741, 19.769], [7.899, 8.14, 19.809], [2.334, 1.3, 13.974], [4.832, 2.854, 16.253], [1.95, 2.672, 17.43], [1.69, 9.711, 16.984], [3.294, 8.592, 16.526], [7.023, 6.536, 19.697], [0.584, 1.551, 14.407], [1.242, 4.785, 19.256], [8.09, 2.39, 16.832], [2.874, 6.221, 17.918], [6.486, 8.699, 17.347], [0.067, 9.854, 19.199], [6.114, 9.914, 18.592], [4.951, 7.655, 17.877], [0.771, 6.134, 13.05], [10.217, 9.67, 15.047], [10.151, 1.43, 19.418]]}, "structure_after_r2SCAN": {"cell_angstrom": [10.5, 10.5, 30.0], "elements": "O Si O O Si O O O Si O O O Si Si O O Si O O Si Si Si O O O O O O O Si Si O O Si O Si Si O Si O O O O O O O Si O O Si O Si O Si O Si O O O Si O O O Si O O Si Si O O O O O O Hf O O Hf O Hf O Hf O O Hf O O O O O O Hf O O Hf Hf O O Hf O Hf O O O O O O Hf Hf Hf O Hf O Hf Hf O Hf O O O O Hf O O O Hf Hf O O Hf O O O Hf O O Hf O O O Hf O O O W O O O O O O O O O O O O W W O O Ce W O O Ce O W O O O O O W", "tags": "111010011110011110000000011011011100110100001000111110100110100100001011222122221211212122112121111122112111112221121122112212211222121112221221111111111111111111111111111111", "positions_angstrom": [[0.227, 8.979, 12.473], [9.386, 9.607, 11.889], [5.954, 6.161, 8.895], [5.727, 4.44, 7.101], [4.001, 7.962, 11.433], [9.86, 3.636, 5.701], [4.069, 10.345, 7.439], [7.518, 7.77, 10.135], [9.507, 0.818, 14.204], [6.998, 3.961, 9.532], [5.521, 7.862, 12.051], [3.89, 1.062, 5.097], [5.192, 7.603, 5.885], [6.125, 1.042, 10.639], [0.906, 4.398, 9.163], [3.242, 5.708, 8.863], [1.617, 5.819, 8.958], [2.062, 2.992, 5.45], [9.553, 6.292, 5.859], [6.739, 4.906, 8.258], [4.602, 10.347, 5.894], [10.162, 10.208, 6.327], [0.714, 2.523, 7.637], [4.682, 3.587, 5.013], [3.867, 2.398, 7.356], [8.086, 8.734, 12.447], [2.318, 1.305, 12.09], [0.279, 1.008, 5.529], [8.826, 2.161, 8.84], [8.489, 8.648, 9.166], [3.622, 2.554, 5.736], [1.206, 6.641, 10.314], [4.821, 1.258, 11.585], [6.85, 8.534, 11.411], [6.201, 0.14, 6.062], [4.479, 6.776, 8.729], [1.6, 6.027, 11.796], [0.572, 1.992, 10.09], [4.22, 1.172, 8.381], [3.172, 0.86, 9.61], [7.399, 4.626, 5.125], [4.439, 8.884, 5.187], [8.222, 4.952, 7.572], [5.248, 6.187, 5.09], [5.662, 1.35, 9.094], [1.017, 6.368, 7.566], [5.783, 4.693, 5.508], [9.318, 7.638, 8.194], [3.118, 2.86, 14.49], [0.488, 3.606, 10.503], [3.391, 9.467, 11.636], [3.431, 0.522, 11.176], [9.242, 0.566, 12.615], [8.778, 4.847, 6.025], [6.468, 9.99, 10.818], [7.301, 9.563, 6.564], [8.658, 9.953, 5.786], [1.448, 4.346, 11.625], [3.097, 6.737, 12.016], [10.303, 7.266, 6.95], [7.366, 1.972, 11.04], [10.142, 0.188, 7.881], [4.367, 7.405, 7.255], [8.172, 2.999, 10.076], [7.586, 9.566, 8.167], [0.325, 8.695, 6.296], [10.347, 1.604, 8.648], [0.586, 2.57, 6.022], [9.386, 3.781, 10.842], [6.732, 8.081, 6.162], [9.33, 9.586, 10.244], [4.215, 7.905, 9.83], [8.254, 9.858, 22.944], [4.754, 7.135, 23.143], [1.255, 8.609, 24.529], [6.932, 6.228, 21.238], [2.996, 2.214, 24.953], [10.001, 0.773, 23.423], [4.747, 4.606, 22.947], [10.001, 6.022, 23.43], [1.713, 8.08, 20.066], [4.756, 8.609, 24.534], [9.925, 8.585, 21.083], [5.023, 8.146, 20.356], [6.502, 0.771, 23.43], [0.294, 5.441, 16.687], [6.5, 2.211, 24.958], [9.992, 3.181, 20.865], [10.004, 9.904, 24.896], [1.252, 7.135, 23.141], [9.108, 7.313, 15.279], [1.192, 10.022, 20.699], [1.251, 1.885, 23.137], [8.375, 1.655, 14.948], [8.248, 3.358, 24.534], [2.858, 1.744, 18.646], [2.953, 3.075, 21.618], [6.562, 3.642, 20.822], [9.875, 9.84, 17.19], [2.948, 5.731, 21.142], [1.248, 3.357, 24.53], [6.507, 9.905, 24.906], [5.781, 3.034, 15.081], [9.592, 1.459, 17.501], [3.004, 7.465, 24.953], [2.949, 10.741, 21.391], [5.134, 5.746, 19.41], [4.558, 3.783, 20.682], [8.797, 6.405, 16.921], [3.449, 7.009, 19.625], [10.001, 2.21, 24.954], [3.002, 6.022, 23.428], [8.253, 7.136, 23.142], [0.143, 7.909, 14.167], [1.448, 4.08, 20.953], [8.251, 1.888, 23.141], [-0.115, 7.128, 19.876], [3.035, 10.234, 19.0], [3.006, 9.907, 24.905], [10.005, 7.463, 24.957], [2.992, 3.896, 19.182], [8.349, 9.962, 20.89], [4.759, 9.856, 22.948], [4.752, 1.884, 23.144], [7.82, 9.705, 16.971], [8.255, 8.609, 24.531], [6.501, 6.02, 23.431], [9.992, 5.763, 21.315], [8.299, 5.998, 19.225], [3.001, 0.771, 23.427], [6.492, 4.653, 24.908], [1.258, 9.856, 22.944], [9.924, 7.856, 17.979], [4.748, 3.359, 24.533], [6.492, 10.74, 21.357], [10.011, 0.685, 21.335], [4.728, 10.354, 20.512], [8.243, 4.608, 22.95], [6.506, 7.461, 24.959], [1.249, 4.606, 22.947], [8.333, 4.442, 20.724], [9.994, 4.653, 24.904], [2.997, 4.656, 24.905], [4.5, 1.865, 19.851], [1.713, 4.842, 17.567], [6.931, 7.254, 17.598], [2.735, 10.594, 14.628], [8.799, 3.4, 18.801], [1.712, 7.966, 15.302], [1.136, 1.66, 19.707], [3.335, 4.678, 16.384], [5.202, 9.547, 15.903], [8.103, 4.65, 16.305], [5.633, 3.476, 17.624], [3.805, 1.663, 16.814], [8.075, 1.165, 19.757], [7.444, 8.566, 19.744], [2.156, 1.536, 13.901], [4.51, 3.247, 16.267], [1.492, 3.056, 17.411], [1.323, 10.241, 17.025], [2.901, 9.006, 16.657], [6.57, 6.951, 19.641], [0.388, 1.788, 14.251], [0.819, 5.215, 19.231], [7.766, 2.737, 16.701], [2.547, 6.571, 17.894], [6.113, 9.117, 17.342], [-0.428, 10.246, 19.179], [5.713, 10.35, 18.553], [4.581, 8.065, 17.91], [0.673, 6.361, 13.04], [9.914, 9.95, 14.994], [9.69, 1.83, 19.413]]}, "run_times": ["melt and quench of 2 cells with the learned potential PET-MAD, 64 runs (174 atoms): 2,205 to 5,605 s each on 4 vCPUs (AMD EPYC, Intel Xeon).", "r²SCAN relaxation, 128 runs (174 atoms): 479 to 16,549 s each on 16 vCPUs (AMD EPYC, Intel Xeon).", "HSE06 single point, 4 runs (174 atoms): 662 to 1,140 s each on 16 vCPUs (AMD EPYC, Intel Xeon)."]}